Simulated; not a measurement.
{"formula": "NdMnSbO", "space_group": "P4/nmm", "property": "magnetic ordering temperature, exchange couplings and magnons", "method": {"name": "r²SCAN linear response, with a classical Monte Carlo", "program": "Our DFT code and UppASD 6.0.2"}, "notes": ["These values belong to the calculated collinear order, which may well not be the real one, and another order would have others.", "The spins are turned slightly, with all the electrons free to relax, and the energy is mapped on E = −Σ J e·e over pairs of unit vectors, so a positive J favours parallel spins.", "The model leaves out anisotropy, which can hold a collinear order against a small gain.", "The Curie–Weiss temperature is much rougher than an ordering temperature, and can have the wrong sign where couplings compete.", "A coupling's neighbours are the number of such pairs that an atom of its first site has, on average.", "With the same couplings, quantum spins S would have mean-field and Curie–Weiss temperatures (S + 1)/S times as large as these classical ones.", "The values leave out spin–orbit coupling.", "The remaining notes are on the crystal's structure and ground state.", "Nd is calculated as trivalent, with its 4f electrons held in the core, so their moment and levels are left out. Its PAW file is pslibrary's, regenerated with an added f projector that was set by agreement with VASP.", "The ground state's values with spin–orbit coupling are our DFT code's without it, plus the changes that VASP finds in r²SCAN, since our DFT code can't add it with our PAW files that hold 4f electrons in the core.", "r²SCAN can choose the wrong magnetic order, or give one to a crystal that really has none."], "caution": "Some of these results are doubtful; see the notes after them.", "values": {"neel_temperature_without_4f_moments_K": null, "mean_field_temperature_without_4f_moments_K": null, "curie_weiss_temperature_without_4f_moments_K": -2220, "model_keeps_the_order": false, "magnon_bandwidth_meV": null, "mean_spins_with_what_they_induce_μB": {"Mn": 4.51}, "chief_couplings": [{"pair": "Mn–Mn", "distance_Å": 2.96, "neighbours": 4, "spins": "opposed", "J_meV": -89.7}, {"pair": "Mn–Mn", "distance_Å": 4.18, "neighbours": 4, "spins": "parallel", "J_meV": -57.8}, {"pair": "Mn–Mn", "distance_Å": 5.92, "neighbours": 4, "spins": "parallel", "J_meV": 5.2}, {"pair": "Mn–Mn", "distance_Å": 6.62, "neighbours": 8, "spins": "opposed", "J_meV": -1.7}, {"pair": "Mn–Mn", "distance_Å": 10.01, "neighbours": 8, "spins": "opposed", "J_meV": -0.1}]}, "structure": {"origin_choice": 2, "cell": {"a": 4.184, "c": 9.563}, "sites": [["Nd", "2c", 0.25, 0.25, 0.3837], ["Mn", "2a", 0.75, 0.25, 0], ["Sb", "2c", 0.25, 0.25, 0.8185], ["O", "2b", 0.75, 0.25, 0.5]], "relaxed_in": "r²SCAN", "starting_structure": "a calculated one from the Materials Project"}, "ground_state": {"method": "r²SCAN", "program": "our DFT code", "energy_above_hull_meV_per_atom": 0, "magnetic_order_without_4f_moments": "antiferromagnetic"}, "notes_on_the_results": {"notes": ["In this calculation it is an insulator. The 4f spins of Nd are left out, since those electrons are held in the core. So these results are for the other spins alone. In the real crystal the 4f spins couple to those, which can change the order, its temperature and its magnons, most where the other spins' own couplings are weak.", "All of one atom's couplings add up to: Mn +163 meV. In such a sum each counts as positive where it favours this order. The model fades them out between 7 and 14 Å, and each sum is of the faded ones, though the chief couplings are given whole. In the model, parallel spins lie 369 meV per spin above this order, with the structure held.", "Cooled in UppASD, the model ends in a spiral or canted state, 49 meV per spin below this order. That gain is 37.6% of the cooled state's energy. In that state the Mn–Mn pairs at 2.96 Å that are opposed in this order have a mean cosine of 0.00, and the Mn–Mn pairs at 4.18 Å that are parallel in this order have a mean cosine of −1.00.", "In a classical Monte Carlo (UppASD) the cooled state orders at 425 K, against 1010 K in mean field. Since that state isn't the collinear order that was calculated, neither of its temperatures is given as a value. Couplings from small turns may not hold so far from the calculated order, so they suggest only that turning some spins would lower it. In one direction its order has next to no stiffness, since its layers or chains are hardly coupled or since couplings cancel, and a lone layer or chain of such spins never quite orders. So the Monte Carlo's figure is only an estimate: the temperature at which the order spreads across the finite sample that was simulated, or across one of its layers. Whether and where the real crystal orders would depend on its anisotropy and on quantum fluctuations, which are left out.", "The response is on a k-mesh of 216 points, with a smearing of 0.05 eV.", "For Cr, Mn, Fe and Ni, r²SCAN's couplings are usually too strong (judging by Alaei et al., arXiv:2504.15764). Classical spins order too low, which partly hides that in the temperature.", "The remaining notes are on the crystal's structure and ground state.", "Without a U, the gap in r²SCAN of a compound with moments on an open d shell can be several times too narrow."]}, "run_times": {"this_property": ["Our DFT code, r²SCAN single point (8 atoms, 100 k-points, spin-polarised, light settings): 15 s on 4 vCPUs (AMD EPYC).", "Our DFT code, r²SCAN single point with exchange couplings (8 atoms, 216 k-points, spin-polarised): 73 s on 16 vCPUs (AMD EPYC).", "UppASD, classical Heisenberg Monte Carlo temperature scan with the model's ground state (2 spins and 142 couplings per cell, supercells of some thousands of spins): 4.4 min on 2 vCPUs (AMD EPYC).", "Together these used 29 vCPU-minutes."]}}